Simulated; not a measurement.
{"series": "A molecule breaks one of a surface atom's bonds (the proton's relay: none; the surface: α-cristobalite SiO₂(101) with 4.9 NH₂ per nm²; the site: 1; the bond: to *O (a back bond); the atom's end groups: F₃; the atom's bonds to the solid: 1; the earlier steps: 2 × HF)", "what_changes": "the etchant", "about": "These values are gathered from the members' own records, and the series may have further members that aren't given here. A pair of members is compared in the methods that have both. The methods disagree on it if two put it in opposite orders, each by more than any stated margin, and it's otherwise too close to tell if one is within that margin. Signs are counted likewise. A percentage is null where the mean size is within the margin. Agreement between methods doesn't show that they're right.", "quantities": [{"quantity": "the barrier from the lowest earlier minimum on the surface to the saddle, in eV", "methods_and_checks": ["Plane-wave PAW DFT on slabs in VASP 6.6.1, with no zero-point terms. A learned potential proposed the structures, r²SCAN+rVV10 converged them, and any other method is a single point on those. Where 17 saddles from the same search were set against experiments, mostly for small molecules on silicon and metals, r²SCAN+rVV10's energy from the gas was off by 0.38 eV on average (70% of their mean size), and too low in 16. Against seven measured activation energies of eliminations from silanes, halodisilanes and germanes in the gas, r²SCAN+rVV10 with zero-point terms was off by 0.18 eV on average (8%), and missed our mark on the changes between like reactions (0.28 eV off, or about 100% of their mean size). On those molecules ωB97M-V (7%) and CCSD(T) (5%) met our marks. The highest step of one atom's removal didn't predict the measured activation energies of eight whole etches of Si and SiO₂, and missed our mark. Three of those, all by halogens or their atoms, had a stage for which no path to a stable product was found, and the other five were off by 0.8 eV on average (about 80%). These checks, and any counts of repeated searches, are from calculations in our DFT code, another code. The quickest 26 of 28 steps that were searched afresh in both codes had the same sort of outcome, though in one a search found only a part of the path. Their r²SCAN+rVV10 barriers and other energies differed by a mean 0.018 eV (under 2%), and by at most 0.05 eV but for two reaction energies (0.13 and 0.28 eV), whose searches probably found different products. The other 2 weren't compared. RPBE has no dispersion term, so can put a state that dispersion binds, as it does a large adsorbed molecule, far too high. The methods' agreement is therefore also counted without it. A value “on a cluster” is a hybrid's on the slab, corrected to the named method on a cluster that is cut from it, and so isn't independent of that hybrid's."], "members": [{"member": "Cl₂", "note": "Its own record lists a doubt.", "r²SCAN+rVV10": 3.19, "CCSD(T) on a cluster": 3.73, "HSE06-D3(BJ)": 3.35, "rev-vdW-DF2": 3.03, "RPBE": 3.11, "ωB97M-V on a cluster": 3.72}, {"member": "HCl", "note": "Its own record lists a doubt. In its adsorbed complex a proton is shared or has passed to a base.", "r²SCAN+rVV10": 1.79, "CCSD(T) on a cluster": 1.93, "HSE06-D3(BJ)": 1.85, "rev-vdW-DF2": 1.73, "RPBE": 1.89, "ωB97M-V on a cluster": 1.85}, {"member": "HF", "note": "Its own record lists a doubt.", "r²SCAN+rVV10": 1.16, "CCSD(T) on a cluster": 1.42, "HSE06-D3(BJ)": 1.29, "rev-vdW-DF2": 1.1, "RPBE": 1.41, "ωB97M-V on a cluster": 1.3}, {"member": "H₂O", "note": "Its own record lists a doubt.", "r²SCAN+rVV10": 1.25, "CCSD(T) on a cluster": 1.41, "HSE06-D3(BJ)": 1.28, "rev-vdW-DF2": 1.18, "RPBE": 1.14, "ωB97M-V on a cluster": 1.37}], "agreement": {"margin": 0.03, "all methods but CCSD(T) on a cluster and RPBE and ωB97M-V on a cluster": {"on_each_member's_sign": {"agree": 4, "disagree": 0}, "on_each_pair's_order": {"agree": 5, "disagree": 0, "too_close_to_tell": 1}}, "all methods": {"on_each_member's_sign": {"agree": 4, "disagree": 0}, "on_each_pair's_order": {"agree": 5, "disagree": 1}}, "HSE06-D3(BJ) against r²SCAN+rVV10": {"on_each_member's_sign": {"agree": 4, "disagree": 0}, "on_each_pair's_order": {"agree": 5, "disagree": 0, "too_close_to_tell": 1}, "mean_difference": 0.095, "mean_absolute_difference_as_percent_of_the_mean_size": 5.1, "mean_absolute_difference_in_changes_between_members_as_percent_of_their_mean_size": 6.9}, "rev-vdW-DF2 against r²SCAN+rVV10": {"on_each_member's_sign": {"agree": 4, "disagree": 0}, "on_each_pair's_order": {"agree": 6, "disagree": 0}, "mean_difference": -0.0875, "mean_absolute_difference_as_percent_of_the_mean_size": 4.7, "mean_absolute_difference_in_changes_between_members_as_percent_of_their_mean_size": 4.7}, "CCSD(T) on a cluster against r²SCAN+rVV10": {"on_each_member's_sign": {"agree": 4, "disagree": 0}, "on_each_pair's_order": {"agree": 5, "disagree": 0, "too_close_to_tell": 1}, "mean_difference": 0.275, "mean_absolute_difference_as_percent_of_the_mean_size": 14.9, "mean_absolute_difference_in_changes_between_members_as_percent_of_their_mean_size": 19.6}, "RPBE against r²SCAN+rVV10": {"on_each_member's_sign": {"agree": 4, "disagree": 0}, "on_each_pair's_order": {"agree": 5, "disagree": 1}, "mean_difference": 0.04, "mean_absolute_difference_as_percent_of_the_mean_size": 7.3, "mean_absolute_difference_in_changes_between_members_as_percent_of_their_mean_size": 19.0}, "ωB97M-V on a cluster against r²SCAN+rVV10": {"on_each_member's_sign": {"agree": 4, "disagree": 0}, "on_each_pair's_order": {"agree": 6, "disagree": 0}, "mean_difference": 0.213, "mean_absolute_difference_as_percent_of_the_mean_size": 11.5, "mean_absolute_difference_in_changes_between_members_as_percent_of_their_mean_size": 21.6}}}, {"quantity": "the largest rise on the whole way from the reactants to the products, any desorption included, in eV", "methods_and_checks": ["Plane-wave PAW DFT on slabs in VASP 6.6.1, with no zero-point terms. A learned potential proposed the structures, r²SCAN+rVV10 converged them, and any other method is a single point on those. Where 17 saddles from the same search were set against experiments, mostly for small molecules on silicon and metals, r²SCAN+rVV10's energy from the gas was off by 0.38 eV on average (70% of their mean size), and too low in 16. Against seven measured activation energies of eliminations from silanes, halodisilanes and germanes in the gas, r²SCAN+rVV10 with zero-point terms was off by 0.18 eV on average (8%), and missed our mark on the changes between like reactions (0.28 eV off, or about 100% of their mean size). On those molecules ωB97M-V (7%) and CCSD(T) (5%) met our marks. The highest step of one atom's removal didn't predict the measured activation energies of eight whole etches of Si and SiO₂, and missed our mark. Three of those, all by halogens or their atoms, had a stage for which no path to a stable product was found, and the other five were off by 0.8 eV on average (about 80%). These checks, and any counts of repeated searches, are from calculations in our DFT code, another code. The quickest 26 of 28 steps that were searched afresh in both codes had the same sort of outcome, though in one a search found only a part of the path. Their r²SCAN+rVV10 barriers and other energies differed by a mean 0.018 eV (under 2%), and by at most 0.05 eV but for two reaction energies (0.13 and 0.28 eV), whose searches probably found different products. The other 2 weren't compared. RPBE has no dispersion term, so can put a state that dispersion binds, as it does a large adsorbed molecule, far too high. The methods' agreement is therefore also counted without it. A value “on a cluster” is a hybrid's on the slab, corrected to the named method on a cluster that is cut from it, and so isn't independent of that hybrid's."], "members": [{"member": "Cl₂", "note": "Its own record lists a doubt.", "r²SCAN+rVV10": 3.19, "CCSD(T) on a cluster": 3.73, "HSE06-D3(BJ)": 3.35, "rev-vdW-DF2": 3.03, "RPBE": 3.11, "ωB97M-V on a cluster": 3.72}, {"member": "HCl", "note": "Its own record lists a doubt. In its adsorbed complex a proton is shared or has passed to a base.", "r²SCAN+rVV10": 1.79, "CCSD(T) on a cluster": 1.93, "HSE06-D3(BJ)": 1.85, "rev-vdW-DF2": 1.73, "RPBE": 1.89, "ωB97M-V on a cluster": 1.85}, {"member": "HF", "note": "Its own record lists a doubt.", "r²SCAN+rVV10": 1.16, "CCSD(T) on a cluster": 1.42, "HSE06-D3(BJ)": 1.29, "rev-vdW-DF2": 1.1, "RPBE": 1.41, "ωB97M-V on a cluster": 1.3}, {"member": "H₂O", "note": "Its own record lists a doubt.", "r²SCAN+rVV10": 1.25, "CCSD(T) on a cluster": 1.41, "HSE06-D3(BJ)": 1.28, "rev-vdW-DF2": 1.18, "RPBE": 1.2, "ωB97M-V on a cluster": 1.37}], "agreement": {"margin": 0.03, "all methods but CCSD(T) on a cluster and RPBE and ωB97M-V on a cluster": {"on_each_member's_sign": {"agree": 4, "disagree": 0}, "on_each_pair's_order": {"agree": 5, "disagree": 0, "too_close_to_tell": 1}}, "all methods": {"on_each_member's_sign": {"agree": 4, "disagree": 0}, "on_each_pair's_order": {"agree": 5, "disagree": 1}}, "HSE06-D3(BJ) against r²SCAN+rVV10": {"on_each_member's_sign": {"agree": 4, "disagree": 0}, "on_each_pair's_order": {"agree": 5, "disagree": 0, "too_close_to_tell": 1}, "mean_difference": 0.095, "mean_absolute_difference_as_percent_of_the_mean_size": 5.1, "mean_absolute_difference_in_changes_between_members_as_percent_of_their_mean_size": 6.9}, "rev-vdW-DF2 against r²SCAN+rVV10": {"on_each_member's_sign": {"agree": 4, "disagree": 0}, "on_each_pair's_order": {"agree": 6, "disagree": 0}, "mean_difference": -0.0875, "mean_absolute_difference_as_percent_of_the_mean_size": 4.7, "mean_absolute_difference_in_changes_between_members_as_percent_of_their_mean_size": 4.7}, "CCSD(T) on a cluster against r²SCAN+rVV10": {"on_each_member's_sign": {"agree": 4, "disagree": 0}, "on_each_pair's_order": {"agree": 5, "disagree": 0, "too_close_to_tell": 1}, "mean_difference": 0.275, "mean_absolute_difference_as_percent_of_the_mean_size": 14.9, "mean_absolute_difference_in_changes_between_members_as_percent_of_their_mean_size": 19.6}, "RPBE against r²SCAN+rVV10": {"on_each_member's_sign": {"agree": 4, "disagree": 0}, "on_each_pair's_order": {"agree": 5, "disagree": 1}, "mean_difference": 0.055, "mean_absolute_difference_as_percent_of_the_mean_size": 6.5, "mean_absolute_difference_in_changes_between_members_as_percent_of_their_mean_size": 17.2}, "ωB97M-V on a cluster against r²SCAN+rVV10": {"on_each_member's_sign": {"agree": 4, "disagree": 0}, "on_each_pair's_order": {"agree": 6, "disagree": 0}, "mean_difference": 0.213, "mean_absolute_difference_as_percent_of_the_mean_size": 11.5, "mean_absolute_difference_in_changes_between_members_as_percent_of_their_mean_size": 21.6}}}, {"quantity": "the saddle's energy from the gas, in eV", "methods_and_checks": ["Plane-wave PAW DFT on slabs in VASP 6.6.1, with no zero-point terms. A learned potential proposed the structures, r²SCAN+rVV10 converged them, and any other method is a single point on those. Where 17 saddles from the same search were set against experiments, mostly for small molecules on silicon and metals, r²SCAN+rVV10's energy from the gas was off by 0.38 eV on average (70% of their mean size), and too low in 16. Against seven measured activation energies of eliminations from silanes, halodisilanes and germanes in the gas, r²SCAN+rVV10 with zero-point terms was off by 0.18 eV on average (8%), and missed our mark on the changes between like reactions (0.28 eV off, or about 100% of their mean size). On those molecules ωB97M-V (7%) and CCSD(T) (5%) met our marks. The highest step of one atom's removal didn't predict the measured activation energies of eight whole etches of Si and SiO₂, and missed our mark. Three of those, all by halogens or their atoms, had a stage for which no path to a stable product was found, and the other five were off by 0.8 eV on average (about 80%). These checks, and any counts of repeated searches, are from calculations in our DFT code, another code. The quickest 26 of 28 steps that were searched afresh in both codes had the same sort of outcome, though in one a search found only a part of the path. Their r²SCAN+rVV10 barriers and other energies differed by a mean 0.018 eV (under 2%), and by at most 0.05 eV but for two reaction energies (0.13 and 0.28 eV), whose searches probably found different products. The other 2 weren't compared. RPBE has no dispersion term, so can put a state that dispersion binds, as it does a large adsorbed molecule, far too high. The methods' agreement is therefore also counted without it. A value “on a cluster” is a hybrid's on the slab, corrected to the named method on a cluster that is cut from it, and so isn't independent of that hybrid's."], "members": [{"member": "Cl₂", "note": "Its own record lists a doubt.", "r²SCAN+rVV10": 2.65, "CCSD(T) on a cluster": 3.29, "HSE06-D3(BJ)": 2.95, "rev-vdW-DF2": 2.47, "RPBE": 2.98, "ωB97M-V on a cluster": 3.31}, {"member": "HCl", "note": "Its own record lists a doubt. In its adsorbed complex a proton is shared or has passed to a base.", "r²SCAN+rVV10": 0.84, "CCSD(T) on a cluster": 1.18, "HSE06-D3(BJ)": 0.96, "rev-vdW-DF2": 0.87, "RPBE": 1.51, "ωB97M-V on a cluster": 1.04}, {"member": "HF", "note": "Its own record lists a doubt.", "r²SCAN+rVV10": 0.35, "CCSD(T) on a cluster": 0.71, "HSE06-D3(BJ)": 0.58, "rev-vdW-DF2": 0.34, "RPBE": 0.96, "ωB97M-V on a cluster": 0.56}, {"member": "H₂O", "note": "Its own record lists a doubt.", "r²SCAN+rVV10": 0.62, "CCSD(T) on a cluster": 0.95, "HSE06-D3(BJ)": 0.78, "rev-vdW-DF2": 0.64, "RPBE": 1.2, "ωB97M-V on a cluster": 0.82}], "agreement": {"margin": 0.03, "all methods but CCSD(T) on a cluster and RPBE and ωB97M-V on a cluster": {"on_each_member's_sign": {"agree": 4, "disagree": 0}, "on_each_pair's_order": {"agree": 6, "disagree": 0}}, "all methods": {"on_each_member's_sign": {"agree": 4, "disagree": 0}, "on_each_pair's_order": {"agree": 6, "disagree": 0}}, "HSE06-D3(BJ) against r²SCAN+rVV10": {"on_each_member's_sign": {"agree": 4, "disagree": 0}, "on_each_pair's_order": {"agree": 6, "disagree": 0}, "mean_difference": 0.203, "mean_absolute_difference_as_percent_of_the_mean_size": 18.2, "mean_absolute_difference_in_changes_between_members_as_percent_of_their_mean_size": 8.6}, "rev-vdW-DF2 against r²SCAN+rVV10": {"on_each_member's_sign": {"agree": 4, "disagree": 0}, "on_each_pair's_order": {"agree": 6, "disagree": 0}, "mean_difference": -0.035, "mean_absolute_difference_as_percent_of_the_mean_size": 5.4, "mean_absolute_difference_in_changes_between_members_as_percent_of_their_mean_size": 9.3}, "CCSD(T) on a cluster against r²SCAN+rVV10": {"on_each_member's_sign": {"agree": 4, "disagree": 0}, "on_each_pair's_order": {"agree": 6, "disagree": 0}, "mean_difference": 0.417, "mean_absolute_difference_as_percent_of_the_mean_size": 37.4, "mean_absolute_difference_in_changes_between_members_as_percent_of_their_mean_size": 13.3}, "RPBE against r²SCAN+rVV10": {"on_each_member's_sign": {"agree": 4, "disagree": 0}, "on_each_pair's_order": {"agree": 6, "disagree": 0}, "mean_difference": 0.547, "mean_absolute_difference_as_percent_of_the_mean_size": 49.1, "mean_absolute_difference_in_changes_between_members_as_percent_of_their_mean_size": 14.7}, "ωB97M-V on a cluster against r²SCAN+rVV10": {"on_each_member's_sign": {"agree": 4, "disagree": 0}, "on_each_pair's_order": {"agree": 6, "disagree": 0}, "mean_difference": 0.318, "mean_absolute_difference_as_percent_of_the_mean_size": 28.5, "mean_absolute_difference_in_changes_between_members_as_percent_of_their_mean_size": 19.5}}}, {"quantity": "the adsorption energy, in eV", "methods_and_checks": ["Plane-wave PAW DFT on slabs in VASP 6.6.1, with no zero-point terms. A learned potential proposed the structures, r²SCAN+rVV10 converged them, and any other method is a single point on those. Where 17 saddles from the same search were set against experiments, mostly for small molecules on silicon and metals, r²SCAN+rVV10's energy from the gas was off by 0.38 eV on average (70% of their mean size), and too low in 16. Against seven measured activation energies of eliminations from silanes, halodisilanes and germanes in the gas, r²SCAN+rVV10 with zero-point terms was off by 0.18 eV on average (8%), and missed our mark on the changes between like reactions (0.28 eV off, or about 100% of their mean size). On those molecules ωB97M-V (7%) and CCSD(T) (5%) met our marks. The highest step of one atom's removal didn't predict the measured activation energies of eight whole etches of Si and SiO₂, and missed our mark. Three of those, all by halogens or their atoms, had a stage for which no path to a stable product was found, and the other five were off by 0.8 eV on average (about 80%). These checks, and any counts of repeated searches, are from calculations in our DFT code, another code. The quickest 26 of 28 steps that were searched afresh in both codes had the same sort of outcome, though in one a search found only a part of the path. Their r²SCAN+rVV10 barriers and other energies differed by a mean 0.018 eV (under 2%), and by at most 0.05 eV but for two reaction energies (0.13 and 0.28 eV), whose searches probably found different products. The other 2 weren't compared. RPBE has no dispersion term, so can put a state that dispersion binds, as it does a large adsorbed molecule, far too high. The methods' agreement is therefore also counted without it. A value “on a cluster” is a hybrid's on the slab, corrected to the named method on a cluster that is cut from it, and so isn't independent of that hybrid's."], "members": [{"member": "Cl₂", "note": "Its own record lists a doubt.", "r²SCAN+rVV10": -0.55, "CCSD(T) on a cluster": -0.45, "HSE06-D3(BJ)": -0.4, "rev-vdW-DF2": -0.56, "RPBE": -0.13, "ωB97M-V on a cluster": -0.41}, {"member": "HCl", "note": "Its own record lists a doubt. In its adsorbed complex a proton is shared or has passed to a base.", "r²SCAN+rVV10": -0.94, "CCSD(T) on a cluster": -0.74, "HSE06-D3(BJ)": -0.9, "rev-vdW-DF2": -0.86, "RPBE": -0.39, "ωB97M-V on a cluster": -0.81}, {"member": "HF", "note": "Its own record lists a doubt.", "r²SCAN+rVV10": -0.81, "CCSD(T) on a cluster": -0.71, "HSE06-D3(BJ)": -0.71, "rev-vdW-DF2": -0.76, "RPBE": -0.45, "ωB97M-V on a cluster": -0.75}, {"member": "H₂O", "note": "Its own record lists a doubt.", "r²SCAN+rVV10": -0.63, "CCSD(T) on a cluster": -0.45, "HSE06-D3(BJ)": -0.5, "rev-vdW-DF2": -0.54, "RPBE": 0.07, "ωB97M-V on a cluster": -0.55}], "agreement": {"margin": 0.03, "all methods but CCSD(T) on a cluster and RPBE and ωB97M-V on a cluster": {"on_each_member's_sign": {"agree": 4, "disagree": 0}, "on_each_pair's_order": {"agree": 5, "disagree": 0, "too_close_to_tell": 1}}, "all methods": {"on_each_member's_sign": {"agree": 3, "disagree": 1}, "on_each_pair's_order": {"agree": 4, "disagree": 2}}, "HSE06-D3(BJ) against r²SCAN+rVV10": {"on_each_member's_sign": {"agree": 4, "disagree": 0}, "on_each_pair's_order": {"agree": 6, "disagree": 0}, "mean_difference": 0.105, "mean_absolute_difference_as_percent_of_the_mean_size": 14.3, "mean_absolute_difference_in_changes_between_members_as_percent_of_their_mean_size": 26.7}, "rev-vdW-DF2 against r²SCAN+rVV10": {"on_each_member's_sign": {"agree": 4, "disagree": 0}, "on_each_pair's_order": {"agree": 5, "disagree": 0, "too_close_to_tell": 1}, "mean_difference": 0.0525, "mean_absolute_difference_as_percent_of_the_mean_size": 7.8, "mean_absolute_difference_in_changes_between_members_as_percent_of_their_mean_size": 24.4}, "CCSD(T) on a cluster against r²SCAN+rVV10": {"on_each_member's_sign": {"agree": 4, "disagree": 0}, "on_each_pair's_order": {"agree": 4, "disagree": 0, "too_close_to_tell": 2}, "mean_difference": 0.145, "mean_absolute_difference_as_percent_of_the_mean_size": 19.8, "mean_absolute_difference_in_changes_between_members_as_percent_of_their_mean_size": 28.1}, "RPBE against r²SCAN+rVV10": {"on_each_member's_sign": {"agree": 3, "disagree": 1}, "on_each_pair's_order": {"agree": 4, "disagree": 2}, "mean_difference": 0.507, "mean_absolute_difference_as_percent_of_the_mean_size": 69.3, "mean_absolute_difference_in_changes_between_members_as_percent_of_their_mean_size": 85.2}, "ωB97M-V on a cluster against r²SCAN+rVV10": {"on_each_member's_sign": {"agree": 4, "disagree": 0}, "on_each_pair's_order": {"agree": 6, "disagree": 0}, "mean_difference": 0.102, "mean_absolute_difference_as_percent_of_the_mean_size": 14.0, "mean_absolute_difference_in_changes_between_members_as_percent_of_their_mean_size": 21.5}}}, {"quantity": "the reaction energy, in eV", "methods_and_checks": ["Plane-wave PAW DFT on slabs in VASP 6.6.1, with no zero-point terms. A learned potential proposed the structures, r²SCAN+rVV10 converged them, and any other method is a single point on those. Where 17 saddles from the same search were set against experiments, mostly for small molecules on silicon and metals, r²SCAN+rVV10's energy from the gas was off by 0.38 eV on average (70% of their mean size), and too low in 16. Against seven measured activation energies of eliminations from silanes, halodisilanes and germanes in the gas, r²SCAN+rVV10 with zero-point terms was off by 0.18 eV on average (8%), and missed our mark on the changes between like reactions (0.28 eV off, or about 100% of their mean size). On those molecules ωB97M-V (7%) and CCSD(T) (5%) met our marks. The highest step of one atom's removal didn't predict the measured activation energies of eight whole etches of Si and SiO₂, and missed our mark. Three of those, all by halogens or their atoms, had a stage for which no path to a stable product was found, and the other five were off by 0.8 eV on average (about 80%). These checks, and any counts of repeated searches, are from calculations in our DFT code, another code. The quickest 26 of 28 steps that were searched afresh in both codes had the same sort of outcome, though in one a search found only a part of the path. Their r²SCAN+rVV10 barriers and other energies differed by a mean 0.018 eV (under 2%), and by at most 0.05 eV but for two reaction energies (0.13 and 0.28 eV), whose searches probably found different products. The other 2 weren't compared. RPBE has no dispersion term, so can put a state that dispersion binds, as it does a large adsorbed molecule, far too high. The methods' agreement is therefore also counted without it. A value “on a cluster” is a hybrid's on the slab, corrected to the named method on a cluster that is cut from it, and so isn't independent of that hybrid's."], "members": [{"member": "Cl₂", "note": "Its own record lists a doubt.", "r²SCAN+rVV10": 1.52, "CCSD(T) on a cluster": 1.63, "HSE06-D3(BJ)": 1.56, "rev-vdW-DF2": 1.43, "RPBE": 1.2, "ωB97M-V on a cluster": 1.57}, {"member": "HCl", "note": "Its own record lists a doubt. In its adsorbed complex a proton is shared or has passed to a base. It's to the lowest product found. The path's own is +0.71 eV in r²SCAN+rVV10.", "r²SCAN+rVV10": 0.49, "HSE06-D3(BJ)": 0.49, "rev-vdW-DF2": 0.41, "RPBE": 0.03}, {"member": "HF", "note": "Its own record lists a doubt. It's to the lowest product found. The path's own is +0.16 eV in r²SCAN+rVV10.", "r²SCAN+rVV10": -0.06, "HSE06-D3(BJ)": 0.01, "rev-vdW-DF2": -0.08, "RPBE": -0.45}, {"member": "H₂O", "note": "Its own record lists a doubt. It's to the lowest product found. The path's own is +0.50 eV in r²SCAN+rVV10.", "r²SCAN+rVV10": 0.29, "HSE06-D3(BJ)": 0.33, "rev-vdW-DF2": 0.24, "RPBE": -0.09}], "agreement": {"margin": 0.03, "all methods but CCSD(T) on a cluster and RPBE and ωB97M-V on a cluster": {"on_each_member's_sign": {"agree": 3, "disagree": 0, "too_close_to_tell": 1}, "on_each_pair's_order": {"agree": 6, "disagree": 0}}, "all methods": {"on_each_member's_sign": {"agree": 1, "disagree": 1, "too_close_to_tell": 2}, "on_each_pair's_order": {"agree": 6, "disagree": 0}}, "HSE06-D3(BJ) against r²SCAN+rVV10": {"on_each_member's_sign": {"agree": 3, "disagree": 0, "too_close_to_tell": 1}, "on_each_pair's_order": {"agree": 6, "disagree": 0}, "mean_difference": 0.0375, "mean_absolute_difference_as_percent_of_the_mean_size": 6.4, "mean_absolute_difference_in_changes_between_members_as_percent_of_their_mean_size": 4.3}, "rev-vdW-DF2 against r²SCAN+rVV10": {"on_each_member's_sign": {"agree": 4, "disagree": 0}, "on_each_pair's_order": {"agree": 6, "disagree": 0}, "mean_difference": -0.06, "mean_absolute_difference_as_percent_of_the_mean_size": 10.2, "mean_absolute_difference_in_changes_between_members_as_percent_of_their_mean_size": 4.9}, "RPBE against r²SCAN+rVV10": {"on_each_member's_sign": {"agree": 2, "disagree": 1, "too_close_to_tell": 1}, "on_each_pair's_order": {"agree": 6, "disagree": 0}, "mean_difference": -0.388, "mean_absolute_difference_as_percent_of_the_mean_size": 65.7, "mean_absolute_difference_in_changes_between_members_as_percent_of_their_mean_size": 8.7}}}]}